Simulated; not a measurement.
{"formula": "Ca3Cu2Zn2As4", "space_group": "P-3m1", "property": "effective masses", "method": {"name": "r²SCAN without spin–orbit coupling or phonons, as the bare bands' conductivity masses, averaged over each edge's carriers at 300 K", "program": "The DFT code and BoltzTraP2 26.3.1"}, "notes": ["A carrier's mass is the harmonic mean over directions.", "The distance to the next band is the least at one k-point, among the states within 0.1 eV of the edge.", "Spin–orbit coupling splits a degenerate valence top, and can make the holes' density-of-states mass lighter."], "caution": "Some of these results are doubtful; see the notes after them.", "values": {"electron_mass_mₑ": 0.2, "electron_masses_by_direction_mₑ": {"in the ab plane": 0.13, "along c": 5.8}, "electron_density_of_states_mass_mₑ": 0.53, "effective_density_of_conduction_states_at_300_K_per_cm3": 9.6e+18, "conduction_bottom_at": "A", "distance_to_the_next_conduction_band_eV": 0.15, "hole_mass_mₑ": 0.24, "hole_masses_by_direction_mₑ": {"in the ab plane": 0.17, "along c": 2.3}, "hole_density_of_states_mass_mₑ": 0.55, "effective_density_of_valence_states_at_300_K_per_cm3": 1e+19, "valence_top_at": "Γ", "distance_to_the_next_valence_band_eV": 0.0}, "structure": {"cell": {"a": 4.155, "c": 14.911}, "sites": [["Ca", "1a", 0, 0, 0], ["Ca", "2c", 0, 0, 0.2661], ["Cu", "2d", "1/3", "2/3", 0.1347], ["Zn", "2d", "1/3", "2/3", 0.5616], ["As", "2d", "1/3", "2/3", 0.3876], ["As", "2d", "1/3", "2/3", 0.8669]], "relaxed_in": "r²SCAN", "starting_structure": "a calculated one from the Open Quantum Materials Database"}, "ground_state": {"method": "r²SCAN", "program": "dft", "energy_above_hull_meV_per_atom": 0, "magnetic_order": "none"}, "notes_on_the_results": {"notes": ["The conduction band comes within 0.02 eV of its bottom at Γ too.", "Two bands meet at the valence top.", "The gap of these bands, 0.21 eV, is well under HSE06's with spin–orbit coupling, 0.61, so a light band's mass is probably too light.", "The remaining notes are on the crystal's structure and ground state.", "In r²SCAN, a gap as narrow as this crystal's is often half the real one, or less."], "on_the_method": {"known_error": "These bands' gap is far from HSE06's, which our tests don't cover, and a light band's mass can then be off by a factor of two or more."}}, "run_times": {"this_property": ["r²SCAN single point with band energies, 2 runs (11 atoms, 144 k-points): 11 s (bands at 1 k-point) and 15 s (bands at 36 k-points) on 4 vCPUs (AMD EPYC).", "r²SCAN single point with band energies, 5 runs (11 atoms, 144 k-points): from 8 s (bands at 103 k-points) to 25 s (bands at 320 k-points) on 16 vCPUs, summing to 87 s.", "BoltzTraP2, band interpolation and Boltzmann transport (11 atoms, 7 bands, 457 irreducible k-points): 34 s on 4 vCPUs (AMD EPYC).", "Together these used 27 vCPU-minutes."]}}